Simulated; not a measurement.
{"formula": "CoPd2F9", "space_group": "C2", "property": "electronic permittivity and Born charges", "method": {"name": "HSE06 perturbation theory, with the ions held, on the structure from r²SCAN+U (U = 2.3 eV on Co), in its magnetic order", "program": "dft", "known_error": "In our tests of HSE06 on 15 magnetic insulators, beside four in which it gave no value or didn't finish, the electronic permittivity was typically 6% from the measured one, and no crystal's mean error was much over 10%, except in two compounds of Eu, whose values were 20 and 51% too high, but no tested crystal had a moment on a 4d or 5d metal."}, "notes": ["The indices and the reflectance, at normal incidence, hold well below the gap and above the vibrations, and the polarisability is by Clausius and Mossotti's relation. A single permittivity is a mean over directions, and the single index and the reflectance follow from the mean electronic permittivity. The principal indices are listed lowest first, and the birefringence is their spread.", "Tensors have x along a and y in the plane of a and b, and a Born tensor is that of the atom at its site's listed position, with a row for each direction of the field. An element's sites are numbered in the structure's order.", "The remaining notes are on the crystal's structure and ground state.", "r²SCAN+U can choose the wrong magnetic order, or give one to a crystal that really has none.", "With a U, an order of the d orbitals can distort a crystal far more than it really does."], "caution": "Some of these results are doubtful; see the notes after them.", "values": {"electronic_permittivity": 9.55, "refractive_index": 3.09, "principal_refractive_indices": [2.154, 2.284, 4.335], "birefringence": 2.181, "reflectance_below_the_gap": 0.261, "electronic_polarisability_Å3_per_formula_unit": 26.5, "electronic_permittivity_tensor": [[13.6, 0, -6.6], [0, 4.64, 0], [-6.6, 0, 10.4]], "born_charges_e": [{"site": "Co", "mean": 4.39, "tensor": [[3.98, 0, -5.81], [0, 2.34, 0], [-1.14, 0, 6.85]]}, {"site": "Pd", "mean": 2.18, "tensor": [[2.69, 0.26, 3.78], [0.78, 3.3, 0.01], [0.71, -0.63, 0.56]]}, {"site": "F1", "mean": 6.09, "tensor": [[11.19, 0, -9.88], [0, -0.39, 0], [-8.95, 0, 7.47]]}, {"site": "F2", "mean": -1.01, "tensor": [[-0.28, 0.5, 0.65], [-0.48, -0.93, -0.47], [-1.12, -1.2, -1.82]]}, {"site": "F3", "mean": -4.35, "tensor": [[-7.4, -1.55, 5.9], [-0.2, -0.62, 0.22], [5.3, 1.25, -5.02]]}, {"site": "F4", "mean": -1.08, "tensor": [[-0.28, -1.86, 1.67], [0.18, -1.01, 0.53], [-0.26, 1.8, -1.94]]}, {"site": "F5", "mean": -0.99, "tensor": [[-2.32, 4.01, -4.15], [0.77, -1.71, 1.39], [0.42, -1.12, 1.07]]}]}, "structure": {"cell": {"a": 8.57, "b": 4.865, "c": 7.201, "beta": 90.03}, "sites": [["Co", "2a", 0, 0, 0], ["Pd", "4c", 0.1722, 0.5047, 0.3358], ["F", "2b", 0, 0.6448, 0.5], ["F", "4c", 0.0253, 0.3266, 0.1736], ["F", "4c", 0.1543, 0.8574, 0.8208], ["F", "4c", 0.1619, 0.823, 0.1774], ["F", "4c", 0.171, 0.1743, 0.4986]], "relaxed_in": "r²SCAN+U (U = 2.3 eV on Co)", "starting_structure": "a calculated one, made by putting other elements into a structure from the Materials Project or the Crystallography Open Database and relaxing it with the learned potential PET-OMat"}, "ground_state": {"method": "r²SCAN+U", "program": "dft", "energy_above_hull_meV_per_atom": 67, "magnetic_order": "ferrimagnetic"}, "notes_on_the_results": {"notes": ["For one entry of the Born tensor of the site F1, PBEsol+U, on its own structure, gives 6.31 e and HSE06 gives 11.19 e. So large a difference is rare in our runs, and either calculation's Born charges may be far off, as may any figure that rests on them.", "Where the gap without exact exchange is narrow or closed, as it is here, HSE06's electronic permittivity can be far off.", "In HSE06, a Born charge on F is over +5 e in one direction, as in very few of our runs. So the electrons may be near an instability, and these values far off.", "The structure's stability wasn't tested in HSE06. In PBEsol+U a vibration at Γ is imaginary, at 385i cm⁻¹.", "The remaining notes are on the crystal's structure and ground state.", "The crystal's relaxation began in space group P321 with 12 atoms in the primitive cell, and didn't keep that symmetry.", "The gap depends on the magnetic order: on the k-points of the final runs in r²SCAN+U, an order with opposed spins at +5.0 meV per Co has a gap about 0.4 eV wider than the given order's.", "The crystal has moments on Pd, which has no U, and in our tests on such compounds so narrow a gap in r²SCAN+U was typically a seventh of HSE06's."]}, "run_times": {"this_property": ["HSE06 single point (12 atoms, 64 k-points, spin-polarised): 3.9 min on 16 vCPUs (AMD EPYC).", "HSE06 DFPT permittivity and Born charges with their ground state (12 atoms, 64 k-points, further k-points of its own for the field's response, spin-polarised): 13 min on 32 vCPUs (Intel Xeon).", "Together these used 7.9 vCPU-hours."]}}